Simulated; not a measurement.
{"formula": "C16H28N6O16U2", "space_group": "P-1", "property": "Bader charges", "method": {"name": "r²SCAN+rVV10, with Bader's analysis of the density", "program": "our DFT code", "known_error": "In our tests on over 100 crystals, our DFT code's and VASP's mean charges of an element differed by 0.01 e in the median, and by about 0.3 e at most, in perchlorates, where our DFT code's match a calculation with all the electrons."}, "notes": ["Sites are numbered by element in the order of the structure's list, and are given only where an element's atoms differ by 0.05 e or more.", "A Bader charge is not an oxidation state: in a salt it's usually smaller, and in an alloy it also counts how the atoms share the space.", "Our own script averages the atoms' charges, and gives any maximum of the density on a bond between two like atoms of a non-metal or metalloid to those atoms.", "The values leave out spin–orbit coupling.", "The remaining notes are on the crystal's structure and ground state.", "In a crystal of molecules, the gap in r²SCAN+rVV10 was typically 35 to 45% narrower than by G₀W₀ in our tests.", "With spin–orbit coupling a gap in r²SCAN+rVV10 is usually too narrow, so it needn't be nearer the real one than the gap without."], "structure": {"cell": {"a": 8.69, "b": 8.647, "c": 9.474, "alpha": 68.29, "beta": 81.19, "gamma": 69.05}, "sites": [["N", "2i", -0.0046, 0.3159, 0.0188], ["N", "2i", 0.1244, 0.8529, 0.3063], ["N", "2i", 0.3949, 0.2384, 0.4039], ["H", "2i", 0.0434, 0.2121, 0.3719], ["H", "2i", 0.0823, 0.5873, 0.6089], ["H", "2i", 0.1206, 0.8928, 0.1911], ["H", "2i", 0.1891, 0.8807, 0.6034], ["H", "2i", 0.1795, 0.4583, 0.354], ["H", "2i", 0.2757, 0.9743, 0.3453], ["H", "2i", 0.3119, 0.6646, 0.6183], ["H", "2i", 0.3039, 0.6137, 0.1334], ["H", "2i", 0.3292, 0.47, 0.4539], ["H", "2i", 0.3768, 0.7554, 0.3533], ["H", "2i", 0.3865, 0.1482, 0.5085], ["H", "2i", 0.4002, 0.3475, 0.071], ["H", "2i", 0.4023, 0.6584, 0.8981], ["H", "2i", 0.4876, 0.553, 0.2271], ["U", "2i", 0.2747, 0.1207, 0.8643], ["C", "2i", 0.0116, 0.793, 0.398], ["C", "2i", 0.0586, 0.7297, 0.5607], ["C", "2i", 0.2135, 0.7784, 0.554], ["C", "2i", 0.262, 0.8443, 0.3834], ["C", "2i", 0.3116, 0.4276, 0.3641], ["C", "2i", 0.394, 0.5046, 0.2111], ["C", "2i", 0.4752, 0.3493, 0.1531], ["C", "2i", 0.4864, 0.191, 0.2926], ["O", "2i", 0.0105, 0.6748, 0.1176], ["O", "2i", 0.1228, 0.6116, 0.9152], ["O", "2i", 0.1159, 0.2131, 0.6428], ["O", "2i", 0.1347, 0.2246, 0.0813], ["O", "2i", 0.1974, 0.9401, 0.9612], ["O", "2i", 0.337, 0.3091, 0.7593], ["O", "2i", 0.4299, 0.9667, 0.6928], ["O", "2i", 0.4562, 0.0399, 0.0548]], "relaxed_in": "r²SCAN+rVV10", "starting_structure": "a measured one from the Crystallography Open Database"}, "values": {"mean_charges_e": {"N": -0.58, "H": 0.12, "U": 3.04, "C": 0.46, "O": -0.83}, "charges_of_unlike_sites_e": {"N1": 0.89, "N2": -1.3, "N3": -1.33, "H1": 0.07, "H2": 0.08, "H3": 0.49, "H4": 0.03, "H5": 0.05, "H6": 0.05, "H7": 0.04, "H8": 0.07, "H9": 0.04, "H10": 0.06, "H11": 0.51, "H12": 0.09, "H13": 0.08, "H14": 0.05, "C1": 1.5, "C2": -0.01, "C3": 0.01, "C4": 0.35, "C5": 0.36, "C6": 0.0, "C7": -0.02, "C8": 1.48, "O1": -0.59, "O2": -0.47, "O3": -1.27, "O4": -0.59, "O5": -0.96, "O6": -0.94, "O7": -1.28, "O8": -0.58}, "mean_basin_volumes_Å3": {"N": 10.9, "H": 5.6, "U": 14.4, "C": 7.6, "O": 15.3}}, "ground_state": {"method": "r²SCAN+rVV10", "program": "our DFT code", "energy_above_hull_meV_per_atom": 290, "magnetic_order": "none"}, "run_times": {"this_property": ["Our DFT code, r²SCAN+rVV10 single point with Bader charges (68 atoms, 80 k-points): 2.2 min on 16 vCPUs (Intel Xeon)."]}}